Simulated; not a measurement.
{"step": "CNH2* → NH2* + C*", "face": "W(110)", "about": "Part of a network of reactions for the thermal atomic layer deposition of W on itself. The slab was cut from the crystal at rev-vdW-DF2's lattice (a = 3.172 Å), and is 6.7 Å thick, with its lowest 50% of atoms held. In rev-vdW-DF2's tests of this slab with Cl, CO and an adatom, a finer k-mesh than the energies' moved an energy of adsorption by up to 0.04 eV (2.1%), a wider cell (where the site was the same) by 0.010 eV (0.5%), and more held layers by 0.02 eV (0.8%), where the percentages are of those energies' mean size.", "method": "Plane-wave PAW DFT in our DFT code. rev-vdW-DF2 made the structures and vibrations, from starts that learned potentials proposed, and r²SCAN+rVV10, optB88-vdW and RPBE are single points on those structures. optB88-vdW is close kin to rev-vdW-DF2, so their agreement shows little, and RPBE has no dispersion, so it binds large fragments too weakly. A star marks what is adsorbed. Each fragment is alone in its cell on a clean face, where a film that grows is crowded and rough. Energies are electronic, with no zero-point energy unless they say so. The slab is W64, with its lowest 32 atoms held, in a cell of 1.14 nm² by 22.5 Å, with a dipole correction. Its k-mesh is 3×3 for structures and 3×3 for energies, which are extrapolated from a Gaussian smearing of 0.2 eV. Each energy had a search for lower electronic states. rev-vdW-DF2's also tested for a magnet, and the other methods have spin only where it found one. Wavenumbers are with the slab held still, so by the reduced mass the stretch of a bond to one of its atoms is too low, by up to about half where that atom is much the lighter. Reactants and products are each at their lowest found, and apart, from runs that aren't among those timed here. Atoms count as bonded within 1.22 times the sum of their covalent radii plus 0.1 Å, and hollows of different stacking aren't told apart.", "search": "The learned potential PET-MAD began 18 scans and 40 guesses with the bonds half made, and refined the lowest, which it also tried at 24 other places. Another learned potential climbed from 32 copies of the lowest tops. DFT tried 2 of the lowest paths, and a lower one may exist. Moves between sites and conformers are taken to be faster than the step. One calculator jumped between all these structures, which is the likely cause of any warning on its trajectory's energy.", "known_errors": ["Against 15 barriers of small molecules on Ru, Rh, Ir and NiAl, derived from measurements (three are those of functionals that match molecular beams, one of them RPBE), the mean absolute error was 0.41 eV (46% of the mean size) in rev-vdW-DF2, 0.50 (55%) in r²SCAN+rVV10, 0.35 (39%) in optB88-vdW and 0.16 (18%) in RPBE. On average rev-vdW-DF2 put the 7 from the gas 0.56 eV (77%) too low, the 5 splittings on the surface 0.29 eV (31%) too low and the 3 recombinations 0.28 eV (22%) too high. In rev-vdW-DF2, 29 differences between them of over 0.2 eV (0.87 on average) were 58% off, and 86% had the right sign. So rev-vdW-DF2 missed our pass mark (0.2 eV and 25%, with differences under 50% off and 85% right in sign). RPBE met it. Trends between faces are barely tested. No measured case had a halogen, a precursor or a large ligand, or was on Mo or a silicide.", "A random 162 steps were searched again on PET-MAD alone, about three times as hard and from another seed. In rev-vdW-DF2 its top was over 0.1 eV lower (about 14% of a typical barrier) in 24, and that much higher in 11. Only 10 of the lower ones were converged saddles that lead to the products, and those were at most 0.5 eV lower.", "As a test of the program alone, VASP made r²SCAN+rVV10 single points on the same structures for 1099 steps of smaller fragments without spin. Its barriers differed from our DFT code's by a mean 0.004 eV (0.6% of their mean size), and by at most 0.03."], "outcome": "The top is a saddle that was converged on DFT's forces, with a negative curvature along its mode. DFT relaxations from its two sides gave the structures before and after it. Those could stop at 0.05 eV/Å, so either may be a shelf and no true minimum.", "top_above_the_reactants_eV": {"rev-vdW-DF2": 0.94, "r²SCAN+rVV10": 0.95, "optB88-vdW": 0.91, "RPBE": 0.91, "range": "0.04 eV, 4% of their mean size (0.04 eV without RPBE)"}, "reaction_energy_eV": {"rev-vdW-DF2": -0.84, "r²SCAN+rVV10": -0.98, "optB88-vdW": -0.83, "RPBE": -0.69, "range": "0.29 eV, 35% of their mean size (0.15 eV without RPBE)", "signs": "agree"}, "rates": {"about": "By transition-state theory, at kT/h over the highest in free energy of the top and the two sides, with no tunnelling, diffusion or count of equivalent paths. Where two fragments meet, a constant is per site, and is to be multiplied by both coverages. The adsorbate's atoms vibrate harmonically on a rigid slab, with imaginary modes and those under 50 cm⁻¹ raised to that, which understates the entropy of what is loosely bound.", "°C": [200, 300, 400], "forward": {"rev-vdW-DF2_zero_point_change_to_the_top_eV": -0.1, "rev-vdW-DF2_prefactor_over_the_top_at_300_°C_per_s": "1.4e+13", "log10_rate_constant_per_s": {"rev-vdW-DF2": [4.1, 5.7, 6.9], "r²SCAN+rVV10": [4.0, 5.7, 6.8], "optB88-vdW": [4.4, 6.0, 7.2], "RPBE": [4.4, 6.0, 7.2], "range": [0.4, 0.3, 0.4], "range_without_RPBE": [0.4, 0.3, 0.4]}}, "backward": {"rev-vdW-DF2_zero_point_change_to_the_top_eV": -0.05, "rev-vdW-DF2_prefactor_over_the_top_at_300_°C_per_s": "1.3e+13", "log10_rate_constant_per_s": {"rev-vdW-DF2": [-5.4, -2.1, 0.2], "r²SCAN+rVV10": [-7.0, -3.4, -0.9], "optB88-vdW": [-4.9, -1.7, 0.5], "RPBE": [-3.5, -0.5, 1.6], "range": [3.5, 2.9, 2.5], "range_without_RPBE": [2.1, 1.7, 1.4]}}}, "in_rev-vdW-DF2": {"apart": {"CNH2*": "C to 3 W; N to 1 W", "C*": "C to 5 W", "NH2*": "N to 2 W"}, "along_the_path": {"before": {"eV_against_the_top_on_the_structures_mesh": -0.94, "parting_C1–N2_Å": 1.43, "bonded": "C to 3 W; N to 1 W"}, "top": {"eV_against_the_top_on_the_structures_mesh": 0.0, "parting_C1–N2_Å": 2.07, "bonded": "C to 4 W; N to 1 W"}, "after": {"eV_against_the_top_on_the_structures_mesh": -1.66, "parting_C1–N2_Å": 3.55, "bonded": "C to 4 W; N to 2 W"}}, "at_the_top": {"bonds_to_the_slab_Å": {"C1–W(s)": [2.03, 2.03, 2.4, 2.51], "N2–W(s)": [2.08]}, "own_bonds_Å": {"N2–H3": 1.02, "N2–H4": 1.02}, "bader_charge_e": -1.27, "bader_charges_e": {"C1": -1.02, "N2": -1.02, "H3": 0.38, "H4": 0.38}, "work_function_eV": {"clean": 5.02, "with_it": 4.62}, "d_band_centre_of_the_bonded_atoms_when_clean_eV": 0.0, "largest_move_of_a_slab_atom_Å": 0.19, "wavenumbers_cm-1": "445i 163 202 474 491 502 621 624 657 1485 3388 3496", "structure_Å": "C1 0.00 0.00 1.15; N2 -1.45 1.02 2.22; H3 -1.89 0.30 2.79; H4 -0.92 1.68 2.79; W(s) -0.92 -1.39 0.00; W(s) -1.80 1.27 0.19; W(s) 1.85 -1.31 0.07; W(s) 1.01 1.34 0.00"}}, "run_times": ["a search for a fragment's poses with the learned potential PET-MAD (68 atoms): 94 s on 16 vCPUs (Intel Xeon).", "a search for a step's saddles with the learned potential PET-MAD (68 atoms): 320 s on 16 vCPUs (AMD EPYC).", "rev-vdW-DF2 search for a saddle and its ends in our DFT code, with the learned potential PET-MAD choosing the steps (68 atoms): 901 s on 16 vCPUs (AMD EPYC).", "rev-vdW-DF2 relaxation of a slab in our DFT code (64 atoms): 78 s on 16 vCPUs (Intel Xeon).", "rev-vdW-DF2 single point on a slab in our DFT code, with a search for lower electronic states, 3 runs (64 to 68 atoms): 35 to 863 s each on 16 vCPUs (AMD EPYC, Intel Xeon).", "r²SCAN+rVV10 single point on a slab in our DFT code, with a search for lower electronic states, 2 runs (64 to 68 atoms): 196 to 309 s each on 16 vCPUs (Intel Xeon).", "optB88-vdW single point on a slab in our DFT code, with a search for lower electronic states, 2 runs (64 to 68 atoms): 43 to 75 s each on 16 vCPUs (AMD EPYC).", "RPBE single point on a slab in our DFT code, with a search for lower electronic states, 2 runs (64 to 68 atoms): 36 to 59 s each on 16 vCPUs (AMD EPYC, Intel Xeon).", "searches for saddles and their ends with a learned potential, and not DFT (68 atoms): 5 s on one shared H100.", "rev-vdW-DF2 force constants of an adsorbate by finite differences in our DFT code (68 atoms): 504 s on 16 vCPUs (AMD EPYC)."]}